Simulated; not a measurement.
{"formula": "Ti3Al", "space_group": "I4/mmm", "property": "plasma frequency and Fermi velocity", "method": {"name": "r²SCAN", "program": "The DFT code and BoltzTraP2 26.3.1", "known_error": "In our tests on 28 metals, its plasma frequencies missed the measured ones by 13% in the median and were mostly too high, most of all in the magnets Fe and FeSn, at 1.7 and 2.6 times the measured."}, "notes": ["BoltzTraP2 interpolated the bands from 1231 irreducible k-points. The sums over the Fermi surface are at 300 K, without spin–orbit coupling. The plasma frequency is Drude's, unscreened. All electrons are taken to have one mean free path λ, which isn't calculated. Correlations that make electrons heavier are left out.", "These are the figures of the magnetic order that is given, and can change much with that order."], "caution": "The crystal's structure or ground state is in some doubt; see the notes after the results.", "values": {"plasma_frequency_eV": 2.3, "rms_fermi_velocity_1e5_m_per_s": 2.15, "resistivity_times_mean_free_path_1e-16_ohm_m2": 23.0, "lowest_plasma_frequency_eV": 1.53, "highest_plasma_frequency_eV": 2.6, "resistivity_times_mean_free_path_along_best_axis_1e-16_ohm_m2": 19.2, "resistivity_times_mean_free_path_along_worst_axis_1e-16_ohm_m2": 38.4}, "structure": {"cell": {"a": 3.966, "c": 8.544}, "sites": [["Ti", "2a", 0, 0, 0], ["Ti", "4d", 0, 0.5, 0.25], ["Al", "2b", 0, 0, 0.5]], "relaxed_in": "r²SCAN", "starting_structure": "a calculated one from the Open Quantum Materials Database"}, "ground_state": {"method": "r²SCAN", "program": "dft", "energy_above_hull_meV_per_atom": 26, "magnetic_order": "antiferromagnetic"}, "notes_on_the_results": {"notes": ["The plasma frequency is 2.60 eV in the ab plane and 1.53 along c, with a root mean square of 2.30.", "The resistivity times λ is 19.2 × 10⁻¹⁶ Ω m² in the ab plane and 38.4 along c, with a harmonic mean of 23.0.", "The remaining notes are on the crystal's structure and ground state.", "The crystal lies 26 meV per atom above another structure of this formula, one from the Materials Project in space group P6_3/mmc.", "DFT often gives a metal weak moments that the real one lacks, so this one's may not be real.", "In its magnetic order, a distortion strains the crystal by up to 0.7% and shifts atoms by up to 0.01 Å, which is averaged out in the structure that is given."]}, "run_times": {"this_property": ["r²SCAN single point with band energies, 6 runs (8 atoms, 1,600 k-points, spin-polarised): from 20 s (bands at 320 k-points) to 33 s (bands at 615 k-points) on 16 vCPUs (AMD EPYC), summing to 2.8 min.", "BoltzTraP2, band interpolation and Boltzmann transport, 3 runs (8 atoms, 14 bands): from 6 s (182 irreducible k-points) to 10 s (1,231 irreducible k-points) on 4 vCPUs (Intel Xeon), summing to 23 s.", "Together these used 46 vCPU-minutes."]}}